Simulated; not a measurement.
{"formula": "FrBa2Co2F9", "space_group": "R3m", "property": "Bader charges", "method": {"name": "r²SCAN+U (U = 2.3 eV on Co), with Bader's analysis of the density", "program": "our DFT code", "known_error": "In our tests on over 100 crystals, our DFT code's and VASP's mean charges of an element differed by 0.01 e in the median, and by about 0.3 e at most, in perchlorates, where our DFT code's match a calculation with all the electrons."}, "notes": ["A Bader charge is not an oxidation state: in a salt it's usually smaller, and in an alloy it also counts how the atoms share the space.", "Our own script averages the atoms' charges, and gives any maximum of the density on a bond between two like atoms of a non-metal or metalloid to those atoms.", "The values leave out spin–orbit coupling.", "The remaining notes are on the crystal's structure and ground state.", "Nearly all the compounds of Fr from which the hull is built are copies of like elements' compounds, so a missing competing phase is likelier than usual.", "In our tests on five chlorides and bromides, the gap in r²SCAN with a U was up to 1.5 eV too narrow. We have tested no fluoride, whose gap may be several eV too narrow.", "r²SCAN+U can choose the wrong magnetic order, or give one to a crystal that really has none."], "caution": "The crystal's structure or ground state is in some doubt; see the notes after the results.", "structure": {"cell": {"a": 5.967, "c": 21.162}, "sites": [["Fr", "3a", 0, 0, 0], ["Ba", "3a", 0, 0, 0.2155], ["Ba", "3a", 0, 0, 0.4237], ["Co", "3a", 0, 0, 0.6092], ["Co", "3a", 0, 0, 0.8259], ["F", "9b", 0.1572, 0.8428, 0.544], ["F", "9b", 0.1611, 0.8389, 0.3187], ["F", "9b", 0.1686, 0.8314, 0.7813]], "relaxed_in": "r²SCAN+U (U = 2.3 eV on Co)", "starting_structure": "a guess, made by putting other elements into another crystal's structure, with its cell estimated from like compounds, by learned potentials and a fit to DFT's volumes"}, "values": {"mean_charges_e": {"Fr": 0.94, "Ba": 1.74, "Co": 1.52, "F": -0.83}, "mean_basin_volumes_Å3": {"Fr": 30.1, "Ba": 23.4, "Co": 9.3, "F": 13.6}}, "ground_state": {"method": "r²SCAN+U", "program": "our DFT code", "energy_above_hull_meV_per_atom": 24, "magnetic_order": "ferrimagnetic", "kind_of_order_is_decided_in_this_method": false}, "notes_on_the_results": {"notes": ["The remaining notes are on the crystal's structure and ground state.", "The magnetic order is undecided, since a last start reached a state below the one that is given, and no other orders were tried there. Its opposed Co moments are equal, as in an antiferromagnet, and it counts as ferrimagnetic only because no symmetry relates their sites.", "Relaxed from bonds that are long and short in turn from ion to ion, which the starting structure's symmetry forbids, the crystal reaches a state with opposed spins that lies 14.7 meV per Co below the state that is given, with a gap of about 4.0 eV. That shifts atoms by up to 0.29 Å, and the gain includes any tilts or other moves that come with it. So it would distort, and the values are the undistorted crystal's."]}, "run_times": {"this_property": ["Our DFT code, r²SCAN+U single point with Bader charges (14 atoms, 196 k-points, spin-polarised): 2.0 min on 4 vCPUs (Intel Xeon)."]}}